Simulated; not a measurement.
{"formula": "MgSb2F12", "space_group": "P-1", "property": "Seebeck coefficient against doping and temperature", "of": {"carriers": "electrons"}, "method": {"name": "Boltzmann equation at a constant relaxation time, on r²SCAN's bands with spin–orbit coupling and without rVV10", "program": "The DFT code and BoltzTraP2 26.3.1", "known_error": "In our only tests with gaps over 1 eV in r²SCAN, on three oxides and TiCoSb, whose gaps reach 2.2 eV, it fell short of all 14 measured coefficients, typically by a third. Our checks add no k-points between the lines that a note describes, so a value can occasionally be off by several times what they show, above all where many bands cross near an edge, as in a supercell."}, "notes": ["Each mass is that of one parabolic band with as many electrons and the same conductivity or Seebeck coefficient.", "The values without an axis are for grains of all orientations side by side. In so low a symmetry the axes are the conductivity's principal ones, which are found anew at each doping and temperature.", "While one sign of carrier conducts, the coefficient depends on how the relaxation time changes with energy, and not on its length. The second set of values has scattering in proportion to the density of states, which in doped crystals missed measurements by more, nearly always falling short, and sometimes had the wrong sign.", "The highest power factor is sought among the dopings of 10¹⁷ to 10²¹ per cm³ that give the coefficient the carriers' own sign, and leave the Fermi level within 0.5 eV of the gap.", "Doping only moves the Fermi level in the static crystal's bands, which is crude at 10²¹ per cm³. Phonon drag and polarons are left out, and whether the crystal can be so doped or so heated isn't calculated.", "The remaining notes are on the crystal's structure and ground state.", "The gap of a halide in r²SCAN+rVV10 is typically 25 to 35% too narrow, by our tests."], "values": {"net_doping_per_cm3": [1e+18, 1e+19, 1e+20, 1e+21], "seebeck_coefficient_microvolt_per_K": {"300 K": [-464, -269, -103, -25], "600 K": [-555, -358, -173, -48], "900 K": [-608, -411, -220, -70]}, "seebeck_coefficient_with_scattering_by_density_of_states_microvolt_per_K": {"300 K": [-417, -225, -70, -8], "600 K": [-505, -308, -128, -16], "900 K": [-555, -358, -169, -27]}, "seebeck_coefficient_by_axis_microvolt_per_K": {"best conducting": {"300 K": [-464, -269, -103, -26], "600 K": [-555, -358, -173, -51], "900 K": [-609, -412, -221, -74]}, "second": {"300 K": [-464, -269, -103, -25], "600 K": [-555, -358, -173, -49], "900 K": [-608, -410, -219, -73]}, "third": {"300 K": [-464, -269, -103, -25], "600 K": [-555, -358, -173, -44], "900 K": [-608, -410, -219, -62]}}, "conductivity_over_relaxation_time_1e18_per_ohm_m_s": {"300 K": [0.034, 0.34, 3.3, 26], "600 K": [0.033, 0.33, 3.2, 25], "900 K": [0.031, 0.31, 3.0, 24]}, "conductivity_over_relaxation_time_by_axis_1e18_per_ohm_m_s": {"best conducting": {"300 K": [0.036, 0.36, 3.5, 28], "600 K": [0.034, 0.34, 3.3, 27], "900 K": [0.033, 0.32, 3.2, 26]}, "second": {"300 K": [0.034, 0.34, 3.3, 26], "600 K": [0.032, 0.32, 3.1, 25], "900 K": [0.031, 0.31, 3.0, 24]}, "third": {"300 K": [0.033, 0.33, 3.2, 25], "600 K": [0.032, 0.31, 3.1, 24], "900 K": [0.03, 0.3, 2.9, 23]}}, "fermi_level_above_the_conduction_band_bottom_eV": {"300 K": [-0.07, -0.01, 0.09, 0.4], "600 K": [-0.2, -0.08, 0.06, 0.39], "900 K": [-0.36, -0.18, 0.02, 0.38]}, "conductivity_mass_in_electron_masses": {"300 K": [0.82, 0.82, 0.85, 1.1], "600 K": [0.86, 0.86, 0.89, 1.1], "900 K": [0.91, 0.91, 0.93, 1.2]}, "seebeck_mass_in_electron_masses": {"300 K": [0.79, 0.8, 0.8, 0.83], "600 K": [0.81, 0.81, 0.81, 0.81], "900 K": [0.81, 0.81, 0.82, 0.8]}, "highest_power_factor_over_relaxation_time_1e10_W_per_m_K2_s": {"300 K": 3.6, "600 K": 9.8, "900 K": 17}, "doping_at_that_power_factor_per_cm3": {"300 K": 6e+19, "600 K": 2e+20, "900 K": 3e+20}, "seebeck_coefficient_at_that_power_factor_microvolt_per_K": {"300 K": -136, "600 K": -138, "900 K": -146}, "gap_of_these_bands_eV": 5.58}, "structure": {"cell": {"a": 4.933, "b": 5.337, "c": 8.507, "alpha": 74.33, "beta": 89.59, "gamma": 63}, "sites": [["Mg", "1a", 0, 0, 0], ["Sb", "2i", 0.2654, 0.5104, 0.7337], ["F", "2i", 0.0092, 0.7339, 0.8724], ["F", "2i", 0.0345, 0.2604, 0.4468], ["F", "2i", 0.0737, 0.26, 0.807], ["F", "2i", 0.4502, 0.7464, 0.0636], ["F", "2i", 0.4575, 0.7456, 0.7112], ["F", "2i", 0.4617, 0.7467, 0.3708]], "relaxed_in": "r²SCAN+rVV10", "starting_structure": "a guess, made by putting other elements into another crystal's structure, and relaxing or resizing it with learned potentials"}, "ground_state": {"method": "r²SCAN+rVV10", "program": "dft", "energy_above_hull_meV_per_atom": 0, "magnetic_order": "none"}, "notes_on_the_results": {"notes": ["The bands have a gap of 5.58 eV, against a gap of 5.57 eV without spin–orbit coupling.", "Within 0.3 eV of their bottom, the conduction bands have minima at Γ (one valley).", "The sums count the calculated bands' states within 1.2 eV of the band edges, with BoltzTraP2's limit on the Fermi function's argument (fd._FD_XMAX) set to 60. For the second set, our script finds the mean squared velocity at each energy in bins of 0.005 meV, on up to eight randomly shifted k-meshes.", "BoltzTraP2 interpolated the bands from 690 k-points that symmetry leaves distinct, and misses further points near the edges by about 1 meV. The crystal's lattice planes lie up to 8.1 Å apart, so each k-point near a band edge was put on a line of 16 across the zone, at right angles to those planes. As a check, the sums were repeated with lines of half as many, and with a Fourier series that is smoother from one line to the next, each time with other random shifts. That changes the given tables of Seebeck coefficients and conductivities by 1% or less, with a coefficient's size taken as at least 86 μV/K and at most 500."]}, "run_times": {"this_property": ["r²SCAN single point (15 atoms, 60 k-points): 13 s on 4 vCPUs (AMD EPYC).", "r²SCAN single point (15 atoms, 224 k-points): 10 s on 16 vCPUs (AMD EPYC).", "r²SCAN single point with band energies (15 atoms, 60 k-points, bands at 192 k-points): 12 s on 16 vCPUs (AMD EPYC).", "r²SCAN single point with band energies (15 atoms, 60 k-points, bands at 14 k-points): 11 s on 4 vCPUs (AMD EPYC).", "r²SCAN+SOC single point with band energies, 2 runs (15 atoms, 60 k-points): 28 s (bands at 114 k-points) and 35 s (bands at 118 k-points) on 16 vCPUs (AMD EPYC).", "r²SCAN+SOC single point with band energies, 2 runs (15 atoms, 60 k-points, bands at 248 k-points): 90 to 92 s each on 16 vCPUs (Intel Xeon).", "BoltzTraP2, band interpolation and Boltzmann transport, 3 runs (15 atoms, 18 bands): from 39 s (346 irreducible k-points) to 42 s (690 irreducible k-points) on 4 vCPUs (AMD EPYC), summing to 2.0 min.", "BoltzTraP2, band interpolation and search for valleys (15 atoms, 18 bands, 200 irreducible k-points): 2 s on 4 vCPUs (AMD EPYC).", "Together these used 81 vCPU-minutes."]}}